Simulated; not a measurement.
{"formula": "SrZnSi2", "space_group": "Pnma", "property": "electric field gradients and quadrupole couplings", "method": {"name": "r²SCAN", "program": "dft", "known_error": "In our tests on 74 crystals, 83 quadrupole couplings of various elements lay typically 10% from the measured ones, and within 25% four times in five, though small ones can be far off."}, "notes": ["The gradients are for atoms at rest. Vzz is the tensor's principal value of largest size. A coupling is the size of eQVzz/h, for the isotope's tabulated quadrupole moment Q (Stone, IAEA, INDC(NDS)-0833, 2021). A site's number counts its element's sites in the structure's order."], "caution": "Some of these results are doubtful; see the notes after them.", "structure": {"cell": {"a": 14.127, "b": 4.278, "c": 10.859}, "sites": [["Sr", "4c", 0.055, 0.25, 0.2471], ["Sr", "4c", 0.3011, 0.25, 0.0122], ["Zn", "4c", 0.0559, 0.25, 0.9438], ["Zn", "4c", 0.3005, 0.25, 0.3093], ["Si", "4c", 0.0318, 0.25, 0.5318], ["Si", "4c", 0.1109, 0.25, 0.7207], ["Si", "4c", 0.2827, 0.25, 0.7191], ["Si", "4c", 0.3702, 0.25, 0.5262]], "relaxed_in": "r²SCAN", "starting_structure": "a calculated one from the Alexandria database"}, "values": {"sites": {"Sr1": {"Vzz_1e21_V_per_m2": -1.38, "asymmetry": 0.8, "isotope": "87Sr", "quadrupole_coupling_size_MHz": 10.2, "highest_NQR_line_MHz": 1.6}, "Sr2": {"Vzz_1e21_V_per_m2": 0.92, "asymmetry": 0.53, "isotope": "87Sr", "quadrupole_coupling_size_MHz": 6.76, "highest_NQR_line_MHz": 1.1}, "Zn1": {"Vzz_1e21_V_per_m2": -2.08, "asymmetry": 0.89, "Vzz_axis": "at 48° to its shortest bond (to Si)", "isotope": "67Zn", "quadrupole_coupling_size_MHz": 6.15, "highest_NQR_line_MHz": 1.65}, "Zn2": {"Vzz_1e21_V_per_m2": -1.47, "asymmetry": 0.61, "Vzz_axis": "towards a neighbouring Si", "isotope": "67Zn", "quadrupole_coupling_size_MHz": 4.34, "highest_NQR_line_MHz": 1.23}, "Si1": {"Vzz_1e21_V_per_m2": -3.67, "asymmetry": 0.76}, "Si2": {"Vzz_1e21_V_per_m2": 1.32, "asymmetry": 0.05}, "Si3": {"Vzz_1e21_V_per_m2": -2.53, "asymmetry": 0.89}, "Si4": {"Vzz_1e21_V_per_m2": 2.63, "asymmetry": 0.34}}}, "ground_state": {"method": "r²SCAN", "program": "dft", "energy_above_hull_meV_per_atom": 50, "magnetic_order": "none"}, "notes_on_the_results": {"notes": ["At Sr1, Sr2, Si1, Si2, Si3 and Si4, a coarser mesh of k-points may change the gradient by up to a quarter, or by 0.04 × 10²¹ V/m² where it is small.", "Where the asymmetry is near 1, Vzz's sign and axis say little."]}, "run_times": {"this_property": ["r²SCAN single point with electric field gradients, 2 runs (32 atoms): 31 s (162 k-points) and 35 s (84 k-points) on 16 vCPUs (Intel Xeon)."]}}